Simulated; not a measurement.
{"formula": "C10H9CuN3O6PV", "space_group": "P-1", "property": "electric field gradients and quadrupole couplings", "method": {"name": "r²SCAN+rVV10", "program": "dft", "known_error": "In our tests on 74 crystals, none a known magnet or with a U, 83 quadrupole couplings lay typically 10% from the measured ones, but small ones can be far off, and in four salts with nearly degenerate d orbitals Fe's Mössbauer splittings were mostly 1.6 to 3 times too large."}, "notes": ["The gradients are for atoms at rest. Vzz is the tensor's principal value of largest size. A coupling is the size of eQVzz/h, for the isotope's tabulated quadrupole moment Q (Stone, IAEA, INDC(NDS)-0833, 2021). A site's number counts its element's sites in the structure's order.", "The gradients are those of the magnetic state, whose order, uneven filling of the orbitals or slight distortion can give a site a gradient or an asymmetry that the structure's symmetry forbids. Where it makes a site's atoms differ, the largest is given. An NQR line leaves out the hyperfine field of that order, which would split it.", "Our tests had no ²H, and no ¹⁴N in a molecule. Where water or a CH₃, NH₃ or NH₄ group turns, a measured coupling is an average, and can be far smaller.", "The remaining notes are on the crystal's structure and ground state.", "r²SCAN binds monovalent Cu in oxides too weakly against divalent Cu and the metal, by about 0.1 eV for each Cu atom in our test against measurement. So it makes Cu₂O unstable against CuO and Cu, though the real one is stable.", "Without a U, the gap in r²SCAN+rVV10 of a compound with moments on an open d shell can be several times too narrow.", "r²SCAN+rVV10 can choose the wrong magnetic order, or give one to a crystal that really has none."], "caution": "Some of these results are doubtful; see the notes after them.", "structure": {"cell": {"a": 7.258, "b": 9.206, "c": 10.339, "alpha": 110.41, "beta": 107.27, "gamma": 86.62}, "sites": [["Cu", "2i", 0.1984, 0.5156, 0.2564], ["V", "2i", 0.4084, 0.6908, 0.1032], ["C", "2i", -0.0164, 0.7831, 0.8079], ["C", "2i", 0.0323, 0.0722, 0.3459], ["C", "2i", 0.0267, 0.918, 0.7918], ["C", "2i", 0.1299, 0.198, 0.461], ["C", "2i", 0.1709, 0.3315, 0.4362], ["C", "2i", 0.3247, 0.798, 0.4815], ["C", "2i", 0.3214, 0.6007, 0.5717], ["C", "2i", 0.4198, 0.9008, 0.6155], ["C", "2i", 0.4196, 0.6997, 0.7119], ["C", "2i", 0.4706, 0.8494, 0.7331], ["P", "2i", 0.1864, 0.3768, 0.9188], ["O", "2i", 0.0222, 0.3266, 0.7823], ["O", "2i", 0.1397, 0.3875, 0.0546], ["O", "2i", 0.3546, 0.2593, 0.9023], ["O", "2i", 0.2813, 0.5368, 0.9368], ["O", "2i", 0.2862, 0.8431, 0.1269], ["O", "2i", 0.4254, 0.62, 0.2335], ["N", "2i", 0.1162, 0.3404, 0.3034], ["N", "2i", 0.2796, 0.6491, 0.4587], ["N", "2i", 0.2719, 0.4527, 0.5548], ["H", "2i", 0.0006, 0.9666, 0.3609], ["H", "2i", 0.026, 0.7699, 0.9123], ["H", "2i", 0.1053, 0.0135, 0.8852], ["H", "2i", 0.2821, 0.8301, 0.3859], ["H", "2i", 0.1724, 0.1991, 0.5711], ["H", "2i", 0.3323, 0.4249, 0.645], ["H", "2i", 0.4558, 1.0183, 0.6281], ["H", "2i", 0.4514, 0.0728, 0.1605], ["H", "2i", 0.4528, 0.6552, 0.7999]], "relaxed_in": "r²SCAN+rVV10", "starting_structure": "a measured one from the Crystallography Open Database"}, "values": {"sites": {"Cu": {"Vzz_1e21_V_per_m2": -14.3, "asymmetry": 0.88, "Vzz_axis": "at 89° to its shortest bond (to O)", "isotope": "63Cu", "quadrupole_coupling_size_MHz": 76.0, "highest_NQR_line_MHz": 42.7}, "V": {"Vzz_1e21_V_per_m2": -4.63, "asymmetry": 0.63, "isotope": "51V", "quadrupole_coupling_size_MHz": 5.82, "highest_NQR_line_MHz": 1.19}, "C1": {"Vzz_1e21_V_per_m2": -3.6, "asymmetry": 0.81}, "C2": {"Vzz_1e21_V_per_m2": 3.99, "asymmetry": 0.04}, "C3": {"Vzz_1e21_V_per_m2": 2.64, "asymmetry": 0.05}, "C4": {"Vzz_1e21_V_per_m2": 1.99, "asymmetry": 0.62}, "C5": {"Vzz_1e21_V_per_m2": -2.27, "asymmetry": 0.35}, "C6": {"Vzz_1e21_V_per_m2": -3.23, "asymmetry": 0.86}, "C7": {"Vzz_1e21_V_per_m2": -2.28, "asymmetry": 0.52}, "C8": {"Vzz_1e21_V_per_m2": 2.42, "asymmetry": 0.07}, "C9": {"Vzz_1e21_V_per_m2": 2.1, "asymmetry": 0.64}, "C10": {"Vzz_1e21_V_per_m2": 4.11, "asymmetry": 0.05}, "P": {"Vzz_1e21_V_per_m2": -5.3, "asymmetry": 0.7}, "O1": {"Vzz_1e21_V_per_m2": 7.94, "asymmetry": 0.36, "isotope": "17O", "quadrupole_coupling_size_MHz": 4.91, "highest_NQR_line_MHz": 1.44}, "O2": {"Vzz_1e21_V_per_m2": 10.2, "asymmetry": 0.24, "isotope": "17O", "quadrupole_coupling_size_MHz": 6.34, "highest_NQR_line_MHz": 1.88}, "O3": {"Vzz_1e21_V_per_m2": 8.47, "asymmetry": 0.06, "isotope": "17O", "quadrupole_coupling_size_MHz": 5.24, "highest_NQR_line_MHz": 1.57}, "O4": {"Vzz_1e21_V_per_m2": 8.83, "asymmetry": 0.4, "isotope": "17O", "quadrupole_coupling_size_MHz": 5.47, "highest_NQR_line_MHz": 1.59}, "O5": {"Vzz_1e21_V_per_m2": -2.63, "asymmetry": 0.51, "isotope": "17O", "quadrupole_coupling_size_MHz": 1.63, "highest_NQR_line_MHz": 0.467}, "O6": {"Vzz_1e21_V_per_m2": -5.17, "asymmetry": 0.95, "isotope": "17O", "quadrupole_coupling_size_MHz": 3.2, "highest_NQR_line_MHz": 0.853}, "N1": {"Vzz_1e21_V_per_m2": -4.6, "asymmetry": 0.56, "isotope": "14N", "quadrupole_coupling_size_MHz": 2.27, "highest_NQR_line_MHz": 2.03}, "N2": {"Vzz_1e21_V_per_m2": -4.41, "asymmetry": 0.7, "isotope": "14N", "quadrupole_coupling_size_MHz": 2.18, "highest_NQR_line_MHz": 2.02}, "N3": {"Vzz_1e21_V_per_m2": -7.88, "asymmetry": 0.41, "isotope": "14N", "quadrupole_coupling_size_MHz": 3.89, "highest_NQR_line_MHz": 3.32}, "H1": {"Vzz_1e21_V_per_m2": 2.82, "asymmetry": 0.03, "isotope": "2H", "quadrupole_coupling_size_MHz": 0.195, "highest_NQR_line_MHz": 0.148}, "H2": {"Vzz_1e21_V_per_m2": 2.75, "asymmetry": 0.07, "isotope": "2H", "quadrupole_coupling_size_MHz": 0.19, "highest_NQR_line_MHz": 0.146}, "H3": {"Vzz_1e21_V_per_m2": 2.9, "asymmetry": 0.06, "isotope": "2H", "quadrupole_coupling_size_MHz": 0.2, "highest_NQR_line_MHz": 0.154}, "H4": {"Vzz_1e21_V_per_m2": 2.76, "asymmetry": 0.08, "isotope": "2H", "quadrupole_coupling_size_MHz": 0.191, "highest_NQR_line_MHz": 0.147}, "H5": {"Vzz_1e21_V_per_m2": 2.82, "asymmetry": 0.11, "isotope": "2H", "quadrupole_coupling_size_MHz": 0.195, "highest_NQR_line_MHz": 0.151}, "H6": {"Vzz_1e21_V_per_m2": 3.18, "asymmetry": 0.25, "isotope": "2H", "quadrupole_coupling_size_MHz": 0.22, "highest_NQR_line_MHz": 0.178}, "H7": {"Vzz_1e21_V_per_m2": 2.94, "asymmetry": 0.06, "isotope": "2H", "quadrupole_coupling_size_MHz": 0.203, "highest_NQR_line_MHz": 0.155}, "H8": {"Vzz_1e21_V_per_m2": 2.83, "asymmetry": 0.03, "isotope": "2H", "quadrupole_coupling_size_MHz": 0.195, "highest_NQR_line_MHz": 0.148}, "H9": {"Vzz_1e21_V_per_m2": 2.86, "asymmetry": 0.08, "isotope": "2H", "quadrupole_coupling_size_MHz": 0.197, "highest_NQR_line_MHz": 0.152}}}, "ground_state": {"method": "r²SCAN+rVV10", "program": "dft", "energy_above_hull_meV_per_atom": 196, "magnetic_order": "ferromagnetic", "kind_of_order_is_decided_in_this_method": false}, "notes_on_the_results": {"notes": ["By Löwdin's projections, Cu's d orbitals hold 9.28 electrons, and dxy + dx²−y² − (dxz + dyz)/2 − dz² is −0.54, with z along the axis of Vzz. These counts move charge from anions to cations, so they compare only between sites with like neighbours, and to about 0.03 electron. A positive imbalance makes Vzz more positive, but uneven p orbitals, which aren't counted, often outweigh it.", "Where the asymmetry is near 1, Vzz's sign and axis say little.", "The remaining notes are on the crystal's structure and ground state.", "The crystal's relaxation moved far from the starting structure.", "Its volume ends 8% smaller and its cell's b ends 7% shorter than in the measured structure from which it began. The calculation leaves out thermal and zero-point expansion.", "The magnetic order is undecided, since the lowest states are too close to rank with confidence.", "The gap depends on the order: in r²SCAN+rVV10 and on the same k-points, another state, with opposed spins and no net moment, has a gap that is 0.06 eV wider."]}, "run_times": {"this_property": ["r²SCAN+rVV10 single point with electric field gradients (62 atoms, 72 k-points, spin-polarised): 2.3 min on 16 vCPUs (AMD EPYC).", "r²SCAN+rVV10 single point (62 atoms, 72 k-points, spin-polarised): 2.6 min on 16 vCPUs (AMD EPYC).", "Together these used 79 vCPU-minutes."]}}